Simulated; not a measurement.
{"formula": "Ca2Fe2O5", "space_group": "Pnma", "property": "relaxed structure and ground state", "method": {"name": "PBE", "program": "VASP 6.6.1", "in_general": "The crystal is relaxed with density functional theory in VASP, a plane-wave PAW code, using PBE, a GGA functional, with spin. DFT starts from a learned potential's guess (PET-MAD or PET-OMat) where that lies near the starting structure, and from the starting structure too where the guess goes far. A few collinear magnetic orders are tried wherever a moment survives, and the relaxation keeps the starting symmetry unless such an order lowers it. All this is at 0 K, for perfectly ordered crystals, without zero-point energy, spin–orbit coupling, a Hubbard U or long-range dispersion forces. VASP gives the energies, forces and stresses, and our own optimiser moves the atoms and the cell, with the stress corrected for the finite cutoff."}, "structure": {"cell": {"a": 5.479, "b": 14.81, "c": 5.579}, "sites": [["Ca", "8d", 0.0336, 0.1099, 0.482], ["Fe", "4a", 0, 0, 0], ["Fe", "4c", 0.0527, 0.25, 0.9388], ["O", "4c", 0.3935, 0.25, 0.8675], ["O", "8d", 0.0293, 0.6408, 0.9227], ["O", "8d", 0.2212, 0.5188, 0.2781]], "relaxed_in": "PBE", "starting_structure": "a measured one from the Crystallography Open Database", "before_relaxation": {"space_group": "Pnma", "cell": {"a": 5.425, "b": 14.784, "c": 5.593}, "sites": [["Ca", "8d", 0.0184, 0.1079, 0.4769], ["Fe", "4a", 0, 0, 0], ["Fe", "4c", 0.0538, 0.25, 0.9346], ["O", "4c", 0.4035, 0.25, 0.8797], ["O", "8d", 0.0267, 0.641, 0.9226], ["O", "8d", 0.2371, 0.5162, 0.2625]]}}, "values": {"volume_Å3_per_atom": 12.58, "density_g_per_cm3": 3.99, "formation_energy_eV_per_atom": -2.082, "band_gap_eV": 0.32, "least_direct_gap_eV": 0.38, "magnetic_order": "antiferromagnetic", "net_spin_moment_μB_per_formula_unit": 0.0, "largest_atomic_spin_moment_μB": 3.48}, "measured": ["Measured at 300 K: a = 5.425 Å, b = 14.784 Å and c = 5.593 Å (Kagomiya et al., Physical Chemistry Chemical Physics, 2017; COD 7229416). The relaxed volume is 0.9% larger. In the measured cell, the relaxed fractional coordinates put every atom within 0.13 Å of its measured place."], "notes_on_the_results": {"notes": ["Relaxed Ca₂Fe₂O₅: space group Pnma, 36 atoms in the primitive cell, 12.58 Å³ per atom, 3.99 g/cm³", "Neighbours: Ca has 6 O at 2.33 to 2.52 Å [1 more O at 2.94 Å]. Fe1 has 6 O (4 at 1.99 and 2 at 2.14 Å) [FeO₆ octahedron]. Fe2 has 4 O (2 at 1.85, 1 at 1.91 and 1 at 1.92 Å) [FeO₄ tetrahedron, angles 105 to 122°]. O1 has 2 Fe at 1.91 and 1.92 Å (129° apart) and 2 Ca at 2.37 Å. O2 has 2 Fe at 1.85 and 2.14 Å and 2 Ca at 2.33 and 2.46 Å. O3 has 2 Fe at 1.99 Å (159° apart) and 3 Ca (1 at 2.36, 1 at 2.45 and 1 at 2.52 Å). The shortest Ca–Fe distance is 3.03 Å, Ca–Ca 3.28 Å and Fe–Fe 3.46 Å.", "Formation energy: −2.082 eV per atom, from fcc Ca (space group Fm-3m), ferromagnetic bcc Fe (space group Im-3m) and O₂ molecules.", "Magnetism: antiferromagnetic, with no net moment. Spins are opposed in all of the Fe2–Fe2 pairs at 3.46 Å and in all of the Fe1–Fe2 pairs at 3.73 Å. The spins form alternating (120) layers, 2.2 Å apart. The pairs that O bridges at over 140° are Fe–O–Fe at 3.91 Å (159°), all opposed. The moments within atomic spheres, whose radii are about 0.4 of each atom's shortest bond and so grow with it, are Fe1 ±3.48, Fe2 ±3.26, O2 ±0.12 μB.", "This is the lowest state found from 38 collinear starts. On one structure close to the final one, rougher runs with fewer k-points give the states these energies in meV per Fe, by the share of pairs that are opposed: this order (all of Fe2–Fe2 at 3.46 Å, all of Fe1–Fe2 at 3.73 Å and all of Fe1–Fe1 at 3.91 Å), −324; all of Fe2–Fe2 at 3.46 Å, none of Fe1–Fe2 at 3.73 Å and all of Fe1–Fe1 at 3.91 Å, −171; none of Fe2–Fe2 at 3.46 Å, all of Fe1–Fe2 at 3.73 Å and none of Fe1–Fe1 at 3.91 Å, −158; parallel, 0. With each relaxed and with the full k-points, this state lies 260 meV per Fe below parallel spins. The list leaves out further states, from −157 up. In the list, the states at −158 and 0 are metals.", "Band gap (PBE): 0.32 eV, indirect, from the zone-boundary point k = (0, 0, 0.5) to the zone-boundary point k = (0.5, 0, 0). The least direct gap is 0.38 eV, at the zone-boundary point k = (0, 0, 0.5). Here k is in the reciprocal axes of the conventional cell."]}, "run_times": {"this_calculation": ["The learned potential PET-OMat, first guess at the structure, which DFT may not use (36 atoms): 10 s on 4 vCPUs (AMD EPYC).", "VASP, PBE single point, 42 runs: from 3.8 min (36 atoms, 32 k-points, spin-polarised, light settings) to 35 min (72 atoms, 16 k-points, spin-polarised, light settings) on 32 vCPUs, summing to 6.6 h.", "The learned potential PET-OMat, finite-difference Hessian to precondition DFT's relaxation, 4 runs (36 atoms): 9 to 15 s each on 4 vCPUs, summing to 48 s.", "VASP, PBE relaxation, 4 runs (36 atoms, 50 k-points, spin-polarised): from 34 min (5 steps) to 6.9 h (10 steps) on 32 vCPUs (AMD EPYC), summing to 9.8 h.", "VASP, PBE single point with band energies (36 atoms, 50 k-points, bands at 146 k-points, spin-polarised): 1.7 h on 32 vCPUs (AMD EPYC).", "Together these used 579 vCPU-hours."]}}